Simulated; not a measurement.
{"formula": "Sr2AgZn7", "space_group": "P-4m2", "property": "Bader charges", "method": {"name": "r²SCAN, with Bader's analysis of the density", "program": "our DFT code", "known_error": "In our tests on over 100 crystals, our DFT code's and VASP's mean charges of an element differed by 0.01 e in the median, and by about 0.3 e at most, in perchlorates, where our DFT code's match a calculation with all the electrons."}, "notes": ["Sites are numbered by element in the order of the structure's list, and are given only where an element's atoms differ by 0.05 e or more.", "A Bader charge is not an oxidation state: in a salt it's usually smaller, and in an alloy it also counts how the atoms share the space.", "Our own script averages the atoms' charges, and gives any maximum of the density on a bond between two like atoms of a non-metal or metalloid to those atoms.", "Electrons between the atoms, as in an electride, count as an atom's unless the density has a maximum there."], "values": {"mean_charges_e": {"Sr": 1.39, "Ag": -0.55, "Zn": -0.32}, "charges_of_unlike_sites_e": {"Zn1": -0.22, "Zn2": -0.26, "Zn3": -0.26, "Zn4": -0.44, "Zn5": -0.29}, "mean_basin_volumes_Å3": {"Sr": 19.4, "Ag": 23.7, "Zn": 20.2}}, "structure": {"cell": {"a": 4.382, "c": 10.637}, "sites": [["Sr", "2g", 0, 0.5, 0.2541], ["Ag", "1a", 0, 0, 0], ["Zn", "1b", 0.5, 0.5, 0], ["Zn", "1c", 0.5, 0.5, 0.5], ["Zn", "1d", 0, 0, 0.5], ["Zn", "2g", 0, 0.5, 0.6253], ["Zn", "2g", 0, 0.5, 0.8655]], "relaxed_in": "r²SCAN", "starting_structure": "a calculated one from the Alexandria database"}, "ground_state": {"method": "r²SCAN", "program": "our DFT code", "energy_above_hull_meV_per_atom": 38, "magnetic_order": "none"}, "run_times": {"this_property": ["Our DFT code, r²SCAN single point with Bader charges (10 atoms, 432 k-points): 43 s on 4 vCPUs (AMD EPYC)."]}}